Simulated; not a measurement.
{"formula": "C26H32Cl4N4O2Pt", "space_group": "P-1", "property": "relaxed structure and formation energy", "method": {"name": "r²SCAN+rVV10", "program": "dft", "known_error": "On molecular and organic crystals with hydrogen in our tests, none with a Hubbard U, it put 14 formation energies 0.1 eV per atom below their measured enthalpies, and made volumes 5% too small, on average. Its competing phases and elements may have used any of our builds. Put on one zero, their energies agreed within 0.13 meV per atom in nine of ten, but about one magnetic run in fifty ended in another state."}, "notes": ["The values with spin–orbit coupling rest on a further run, with no atom moved. All the others leave it out.", "The hull is built from a list of measured and predicted phases of these elements, in the same method. Most of those were relaxed by a learned potential and then loosely by DFT, which in a few left the potential's cell as it was.", "In our tests the cohesive energies of 22 transition metals missed by 0.4 eV per atom on average, and a compound carries its elements' errors in proportion.", "The formation energy leaves out zero-point energy, which matters with so much hydrogen.", "The cohesive energy is relative to free atoms, and not to free molecules.", "An organic compound can lie far above the hull and still keep, since its bonds change only over high barriers.", "The groups are judged by their atoms' distances, and leave out bonds to metals.", "A label such as N1 counts that element's sites, in the structure's order.", "The formation energy is relative to N₂ molecules, H₂ molecules, fcc Pt, graphite, O₂ molecules and Cl₂ molecules.", "Our list of phases has no other structure of this formula, so none was compared."], "caution": "Some of these results are doubtful; see the notes after them.", "values": {"formation_energy_eV_per_atom": -0.149, "energy_above_hull_meV_per_atom": 245, "cohesive_energy_eV_per_atom": 4.66, "band_gap_eV": 1.83, "gap_is_direct": false, "least_direct_gap_eV": 1.85, "density_g_per_cm3": 1.87, "volume_Å3_per_atom": 9.88, "magnetic_order": "none", "formation_energy_with_spin_orbit_eV_per_atom": -0.15, "band_gap_with_spin_orbit_eV": 1.86, "least_direct_gap_with_spin_orbit_eV": 1.89, "covalent_groups_of_non_metals_per_formula_unit": {"C13H16N2O": 2}, "dimensions_of_bonding": 0, "is_polar": false, "nearest_neighbours_Å": {"H–C": 1.08, "N–C": 1.3, "C–O": 1.32, "C–C": 1.39, "N–Pt": 2.07, "Pt–Cl": 2.33}, "neighbours": {"N1": "2 C at 1.33 and 1.40 Å (105° apart) and 1 Pt at 2.07 Å", "N2": "1 C at 1.30 Å and 1 O at 1.41 Å (C–N–O 105°)", "H1, H2, H3, H4, H5, H6, H7, H8, H9, H10, H11, H12, H13, H14, H15 and H16": "1 C at 1.08 to 1.10 Å", "Pt": "2 N at 2.07 Å (180° apart) and 4 Cl at 2.33 Å [PtN₂Cl₄ octahedron, angles 85 to 95°]", "C1, C2, C4 and C8": "3 C at 1.39 to 1.50 Å", "C3 and C7": "1 H at 1.08 to 1.09 Å and 2 C at 1.39 to 1.40 Å (C–C–C 122°)", "C5": "2 N at 1.30 and 1.40 Å and 1 C at 1.48 Å", "C6, C9, C11 and C13": "3 H at 1.09 Å and 1 C at 1.50 to 1.53 Å", "C10": "1 O at 1.32 Å, 1 N at 1.33 Å and 1 C at 1.48 Å", "C12": "2 H at 1.08 and 1.10 Å (107° apart) and 2 C at 1.48 and 1.53 Å (C–C–C 113°)", "O": "1 C at 1.32 Å and 1 N at 1.41 Å (C–O–N 109°)", "Cl1 and Cl2": "1 Pt at 2.33 Å"}, "lowest_mixture_of_other_formulas": [{"formula": "NH4Cl", "space_group": "P-43m", "share_of_atoms": 0.348, "formation_energy_eV_per_atom": -0.706, "structure_is_from": "the Materials Project"}, {"formula": "C", "share_of_atoms": 0.333}, {"formula": "CH4", "space_group": "I-43m", "share_of_atoms": 0.217, "formation_energy_eV_per_atom": -0.258, "structure_is_from": "the Materials Project"}, {"formula": "H2O", "space_group": "R-3", "share_of_atoms": 0.087, "formation_energy_eV_per_atom": -1.067, "structure_is_from": "the Materials Project"}, {"formula": "Pt", "share_of_atoms": 0.015}], "energy_above_that_mixture_meV_per_atom": 245}, "structure": {"cell": {"a": 6.617, "b": 9.923, "c": 11.808, "alpha": 65.94, "beta": 80.79, "gamma": 74.85}, "sites": [["N", "2i", 0.1383, 0.1829, 0.9025], ["N", "2i", 0.249, 0.3762, 0.7486], ["H", "2i", 0.097, 0.8668, 0.6526], ["H", "2i", 0.1041, 0.4364, 0.0905], ["H", "2i", 0.1163, 0.67, 0.7277], ["H", "2i", 0.1789, 0.4411, 0.3571], ["H", "2i", 0.1648, 0.1528, 0.1461], ["H", "2i", 0.2114, 0.0877, 0.4602], ["H", "2i", 0.2288, 0.5891, 0.2157], ["H", "2i", 0.3016, 0.3306, 0.1967], ["H", "2i", 0.3314, 0.7379, 0.6361], ["H", "2i", 0.3447, 0.5925, 0.5044], ["H", "2i", 0.3718, 0.4283, 0.0389], ["H", "2i", 0.4046, 0.5157, 0.3345], ["H", "2i", 0.4289, 0.1505, 0.0927], ["H", "2i", 0.4494, 0.9645, 0.6441], ["H", "2i", 0.4634, 0.0755, 0.7263], ["H", "2i", 0.4673, 0.8632, 0.4337], ["Pt", "1a", 0, 0, 0], ["C", "2i", 0.078, 0.2523, 0.67], ["C", "2i", 0.0787, 0.7563, 0.5323], ["C", "2i", 0.1185, 0.1587, 0.5081], ["C", "2i", 0.1176, 0.6551, 0.3722], ["C", "2i", 0.1573, 0.2658, 0.7739], ["C", "2i", 0.1602, 0.7591, 0.6423], ["C", "2i", 0.1933, 0.6628, 0.4719], ["C", "2i", 0.2019, 0.1631, 0.6075], ["C", "2i", 0.2392, 0.5447, 0.3162], ["C", "2i", 0.2254, 0.2509, 0.9524], ["C", "2i", 0.2609, 0.3634, 0.1018], ["C", "2i", 0.2692, 0.2204, 0.0804], ["C", "2i", 0.4229, 0.0802, 0.6387], ["O", "2i", 0.291, 0.367, 0.8648], ["Cl", "2i", 0.1874, 0.8683, 0.8786], ["Cl", "2i", 0.2864, 0.8873, 0.1234]], "relaxed_in": "r²SCAN+rVV10", "before_relaxation": {"source": "a measured one from the Crystallography Open Database", "space_group": "P-1", "cell": {"a": 6.716, "b": 10.03, "c": 11.977, "alpha": 65.93, "beta": 82.56, "gamma": 76.64}, "sites": [["N", "2i", 0.1408, 0.1809, 0.9039], ["N", "2i", 0.252, 0.3713, 0.7514], ["H", "2i", 0.0841, 0.8406, 0.6595], ["H", "2i", 0.1145, 0.4109, 0.091], ["H", "2i", 0.1639, 0.6641, 0.7087], ["H", "2i", 0.1793, 0.457, 0.3548], ["H", "2i", 0.188, 0.153, 0.1381], ["H", "2i", 0.1887, 0.105, 0.4691], ["H", "2i", 0.2159, 0.5925, 0.2291], ["H", "2i", 0.2944, 0.3312, 0.186], ["H", "2i", 0.3083, 0.7737, 0.619], ["H", "2i", 0.3185, 0.6058, 0.5015], ["H", "2i", 0.347, 0.4204, 0.0442], ["H", "2i", 0.3779, 0.5281, 0.3346], ["H", "2i", 0.4226, 0.1595, 0.0956], ["H", "2i", 0.436, 0.9869, 0.6463], ["H", "2i", 0.4367, 0.0829, 0.7251], ["H", "2i", 0.4928, 0.8562, 0.4167], ["Pt", "1a", 0, 0, 0], ["C", "2i", 0.0734, 0.2502, 0.673], ["C", "2i", 0.0798, 0.7564, 0.5294], ["C", "2i", 0.1109, 0.1637, 0.511], ["C", "2i", 0.116, 0.658, 0.3712], ["C", "2i", 0.1548, 0.2631, 0.7772], ["C", "2i", 0.1667, 0.7589, 0.6388], ["C", "2i", 0.1894, 0.6652, 0.4715], ["C", "2i", 0.195, 0.1653, 0.6109], ["C", "2i", 0.2324, 0.5495, 0.3178], ["C", "2i", 0.233, 0.245, 0.9537], ["C", "2i", 0.257, 0.3571, 0.1022], ["C", "2i", 0.2803, 0.2159, 0.0796], ["C", "2i", 0.4128, 0.088, 0.6443], ["O", "2i", 0.2998, 0.361, 0.8672], ["Cl", "2i", 0.1662, 0.8761, 0.8776], ["Cl", "2i", 0.2845, 0.8858, 0.1195]]}}, "measured": ["Measured at 120 K: a = 6.716 Å, b = 10.030 Å, c = 11.977 Å, α = 65.93°, β = 82.56° and γ = 76.64° (Inorganic Chemistry, 2003; COD 4313075). The relaxed volume is 4.8% smaller. In the measured cell, the relaxed fractional coordinates put every atom but H within 0.15 Å of its measured place, and every H within 0.38 Å. A measured place of H is often rough, above all where it was found with X-rays, which hardly see H and put it too near the atom that it is bonded to."], "notes_on_the_results": {"notes": ["DFT reaches this structure both by itself and after a learned potential has taken the relaxation's first steps. No distortion of lower symmetry was looked for, except any that an order of spins or orbitals brings, so the crystal may be unstable against one.", "The strongest bonds, judged by their lengths, form separate PtC₂₆O₂N₄H₃₂Cl₄ groups, and the shortest contact between those is H–H at 2.33 Å. Between atoms other than H it is O–Cl at 3.22 Å.", "No moments survive from a start with parallel spins.", "The band gap is indirect, from the zone-boundary point k = (0, 0, 0.5) to the zone-boundary point k = (0.5, 0, 0). The least direct gap lies at the zone-boundary point k = (0, 0, 0.5). Here k is in the reciprocal axes of the conventional cell.", "In our tests on crystals of molecules, so narrow a gap in r²SCAN+rVV10 was typically 25 to 40% narrower than HSE06's."]}, "run_times": {"relaxation_and_ground_state": ["The learned potential PET-MAD, first guess at the structure, which DFT may not use (69 atoms): 64 s on 4 vCPUs (AMD EPYC).", "r²SCAN+rVV10 single point, 3 runs (69 atoms): from 9 s (12 k-points) to 20 s (18 k-points, spin-polarised) on 16 vCPUs (AMD EPYC), summing to 48 s.", "r²SCAN+rVV10 relaxation, 4 runs (69 atoms): from 15 s (18 k-points, 2 steps) to 42 s (18 k-points, 14 steps) on 16 vCPUs (AMD EPYC), summing to 2.2 min.", "r²SCAN+rVV10 single point with band energies, 2 runs (69 atoms, 18 k-points): 29 s (bands at 53 k-points) and 35 s (bands at 82 k-points) on 16 vCPUs.", "r²SCAN+rVV10+SOC single point with band energies (69 atoms, 12 k-points, bands at 12 k-points): 33 s on 16 vCPUs (AMD EPYC).", "Together these used 78 vCPU-minutes."]}}